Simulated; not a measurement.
{"formula": "Sc4PdCuGa2", "space_group": "R-3m", "property": "orbital make-up of the electronic states", "method": {"name": "r²SCAN, with Löwdin's projections of the states", "program": "our DFT code", "known_error": "In our tests on 61 crystals, our DFT code and VASP agreed within 0.05 eV on a centre and 1 point on a share nine times in ten, but another choice of orbitals often changes a share by 10 to 60% of itself, and typically moves a centre by 0.1 eV, or by 0.3 for an early metal's d and 0.7 for a metal's p."}, "notes": ["Our DFT code projects the states on free atoms' orbitals, made orthogonal by Löwdin's method, and our own script averages over energy, so counts and shares are approximate.", "A shell's centre is the mean energy of the middle 80% of its filled states, over all its element's atoms, and its marks are the means around their 10% and 90% points. Its count includes its share of the bonds, so a formally empty shell has one too.", "Energies are from the Fermi level, and states are counted down to −12 eV, or −17 for Sc 3d, Ga 4s and Ga 4p. A shell may have gaps between its marks, so its centre is a mean and needn't be a level. Weight in a distant band can pull a mark far out, and the centre too.", "Densities of states are of both spins, and are converged to about 5%, except beside narrow peaks and in dips. Those at the Fermi level are averaged over about 0.1 eV, so beside a steep edge they take in its tail.", "The rest of the states lies in shells that aren't named, such as most elements' outer s, or in no orbital, as between the atoms. Most metals' empty p shells aren't projected on, so their neighbours' counts and shares take in part of that weight.", "The d shell of Sc is wide enough to take in part of the neighbours' states, so its weight in the filled states and at the Fermi level can be too high."], "structure": {"cell": {"a": 4.682, "c": 22.94}, "sites": [["Sc", "6c", 0, 0, 0.1257], ["Sc", "6c", 0, 0, 0.3757], ["Pd", "3a", 0, 0, 0], ["Cu", "3b", 0, 0, 0.5], ["Ga", "6c", 0, 0, 0.249]], "relaxed_in": "r²SCAN", "starting_structure": "a calculated one from the Alexandria database"}, "values": {"filled_shells": {"Sc 3d": {"electrons_per_atom": 1.8, "centre_eV": -1.99, "lower_mark_eV": -4.8, "upper_mark_eV": -0.3}, "Pd 4d": {"electrons_per_atom": 9.3, "centre_eV": -3.53, "lower_mark_eV": -4.1, "upper_mark_eV": -2.4}, "Cu 3d": {"electrons_per_atom": 9.7, "centre_eV": -3.12, "lower_mark_eV": -3.5, "upper_mark_eV": -2.5}, "Ga 4s": {"electrons_per_atom": 1.3, "centre_eV": -6.58, "lower_mark_eV": -7.7, "upper_mark_eV": -2.9}, "Ga 4p": {"electrons_per_atom": 2.9, "centre_eV": -2.23, "lower_mark_eV": -4.5, "upper_mark_eV": -0.5}}, "states_at_the_fermi_level_per_eV_per_atom": 0.49, "mean_states_per_eV_per_atom_in_ranges_from_the_fermi_level": {"−1.5 to 0 eV": 0.6, "−0.3 to 0 eV": 0.57, "0 to 0.3 eV": 0.5, "0 to 1.5 eV": 0.89}, "shares_at_the_fermi_level_percent": {"Sc 3d": 60, "Ga 4p": 20, "Pd 4d": 7, "Cu 3d": 3, "Ga 4s": 1, "the rest": 9}, "states_at_the_fermi_level_per_eV_per_atom_of_its_element": {"Sc 3d": 0.59, "Pd 4d": 0.28, "Cu 3d": 0.13, "Ga 4s": 0.017, "Ga 4p": 0.38}}, "ground_state": {"method": "r²SCAN", "program": "our DFT code", "energy_above_hull_meV_per_atom": 18, "magnetic_order": "none"}, "notes_on_the_results": {"notes": ["Within 1.5 eV of the Fermi level the density of states, per eV and atom and averaged over about 0.1 eV, is highest (1.25) at +1.25 eV. Within 1.5 eV of the Fermi level it is lowest (0.47) at +0.05 eV."]}, "run_times": {"this_property": ["Our DFT code, r²SCAN single point with density of states (8 atoms, 9×9×9 k-mesh, 17×17×17 k-mesh for the density of states): 26 s on 16 vCPUs (AMD EPYC)."]}}